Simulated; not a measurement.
{"formula": "ScRh2Sb", "space_group": "I4/mmm", "property": "Mössbauer parameters", "of": {"nucleus": "121Sb"}, "method": {"name": "r²SCAN", "program": "dft", "known_error": "In our tests its isomer shifts missed 16 measured ones by 0.5 mm/s on average, and its quadrupole couplings missed 83 measured ones of various elements, three of them Sb's, by 10% in the median."}, "notes": ["The parameters are for atoms at rest. Velocities are for the γ ray of 37.13 keV. The coupling is eQVzz, for the ground level's tabulated quadrupole moment Q of −543 mb (Stone, IAEA, INDC(NDS)-0833, 2021).", "The isomer shift is against InSb, from the density at the nucleus by a straight line that is fitted to the measured shifts of 16 sites. In our tests that line put InSb itself at +0.47 mm/s, and not at zero. How well it ranks similar crystals hasn't been tested.", "Spin–orbit coupling is left out, which can move the gradients at and beside Sb. In our tests it moved some heavy elements' by next to nothing, and Bi's in Bi₂Se₃ by over half."], "structure": {"cell": {"a": 4.212, "c": 7.41}, "sites": [["Sc", "2a", 0, 0, 0], ["Rh", "4d", 0, 0.5, 0.25], ["Sb", "2b", 0, 0, 0.5]], "relaxed_in": "r²SCAN", "starting_structure": "a calculated one from the Open Quantum Materials Database"}, "values": {"sites": {"Sb": {"isomer_shift_mm_per_s": 2.72, "quadrupole_coupling_mm_per_s": -1.31, "Vzz_1e21_V_per_m2": 3.0, "asymmetry": 0, "Vzz_axis": "along c"}}}, "ground_state": {"method": "r²SCAN", "program": "dft", "energy_above_hull_meV_per_atom": 25, "magnetic_order": "none"}, "notes_on_the_results": {"notes": ["By Löwdin's projections, Sb's valence shell holds 1.48 s and 3.53 p electrons, of which the p orbital along the axis of Vzz holds 1.18 electrons, and the two across it 1.18 each on average. These counts move charge from anions to cations, so they compare only between sites with like neighbours, and to about 0.03 electron. In our tests an imbalance of under 0.2 electron followed the gradient poorly. In a few test crystals an s electron was worth about −19 mm/s of shift, and a p electron +1."]}, "run_times": {"this_property": ["r²SCAN single point with electric field gradients (4 atoms, 16,000 k-points): 14 s on 16 vCPUs (AMD EPYC).", "r²SCAN single point with electric field gradients (4 atoms, 19×19×19 k-mesh): 27 s on 4 vCPUs (AMD EPYC).", "r²SCAN single point (4 atoms, 3,456 k-points): 19 s on 4 vCPUs (AMD EPYC).", "Together these used 6.8 vCPU-minutes."]}}